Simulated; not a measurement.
{"formula": "Bi2NpO6", "space_group": "Pnnm", "property": "relaxed structure and formation energy", "method": {"name": "r²SCAN+U (U = 1 eV on Np)", "program": "dft", "known_error": "On 18 oxides and halides of Np and Pu in our tests, each left out of the fit of its elements' energies, it missed measured formation enthalpies by 0.04 eV per atom on average, but, partly against estimated enthalpies, it put some halides 0.05 to 0.27 too low."}, "notes": ["The values with spin–orbit coupling rest on a further run, with no atom moved and the spins started along c. All the others leave it out. Without spin–orbit coupling, the formation energy of a compound of Pb or Bi is probably too low.", "The hull is built from a list of measured and predicted phases of these elements, in the same method. Most of those were relaxed by a learned potential and then loosely by DFT, which in a few left the potential's cell as it was.", "The energies of the metals with a U, and of O₂, F₂ and Cl₂, each have a shift that is fitted to measured formation enthalpies.", "A label such as O1 counts that element's sites, in the structure's order.", "The formation energy is relative to rhombohedral Bi, Np's fitted energy and O₂'s fitted energy.", "The moments on neptunium are the spins alone, without the orbital moment, which opposes the spin and is usually as large or larger. The real moments on neptunium, and their order, may be quite different, or they may vanish.", "Neptunium has no stable isotope, so this crystal is radioactive.", "The formation energy isn't corrected for spin–orbit coupling.", "In our tests on NpO₂ and PuO₂, the gap in r²SCAN+U was 0.9 to 1.4 eV too narrow (against the measured gaps in McCleskey et al., J. Appl. Phys. 113, 013515, 2013).", "With spin–orbit coupling a gap in r²SCAN+U is usually too narrow, so it needn't be nearer the real one than the gap without.", "r²SCAN+U can choose the wrong magnetic order, or give one to a crystal that really has none."], "caution": "Some of these results are doubtful; see the notes after them.", "values": {"formation_energy_eV_per_atom": -2.046, "energy_above_hull_meV_per_atom": 65, "band_gap_eV": 2.06, "gap_is_direct": false, "least_direct_gap_eV": 2.26, "density_g_per_cm3": 8.16, "volume_Å3_per_atom": 16.98, "magnetic_order": "ferromagnetic", "kind_of_order_is_decided_in_this_method": false, "net_moment_μB_per_formula_unit": 1.0, "band_gap_with_spin_orbit_eV": 1.83, "dimensions_of_bonding": 3, "is_polar": false, "nearest_neighbours_Å": {"Np–O": 1.84, "Bi–O": 2.15}, "neighbours": {"Bi": "6 O (2 at 2.15, 2 at 2.40 and 2 at 2.77 Å)", "Np": "6 O (2 at 1.84 and 4 at 2.22 Å, the nearest two 180° apart) [NpO₆ octahedron, uneven bonds, angles 85 to 95°]", "O1": "1 Np at 1.84 Å and 2 Bi at 2.77 Å", "O2": "2 Bi at 2.15 and 2.40 Å and 1 Np at 2.22 Å"}, "shortest_distances_of_other_pairs_Å": {"Bi–Np": 3.67}, "lowest_mixture_of_other_formulas": [{"formula": "Bi2Np2O9", "space_group": "Pbcn", "share_of_atoms": 0.578, "formation_energy_eV_per_atom": -2.331, "structure_is_by_analogy": true}, {"formula": "Bi6NpO12", "space_group": "R-3", "share_of_atoms": 0.422, "formation_energy_eV_per_atom": -1.734, "structure_is_from": "Alexandria"}], "energy_above_that_mixture_meV_per_atom": 33}, "structure": {"cell": {"a": 4.95, "b": 6.065, "c": 10.183}, "sites": [["Bi", "4e", 0, 0, 0.203], ["Np", "2c", 0, 0.5, 0], ["O", "4g", 0.2126, 0.2505, 0], ["O", "8h", 0.231, 0.659, 0.1611]], "relaxed_in": "r²SCAN+U (U = 1 eV on Np)", "before_relaxation": {"source": "a calculated one from the Open Quantum Materials Database", "space_group": "Pnnm", "cell": {"a": 4.931, "b": 6.041, "c": 10.231}, "sites": [["Bi", "4e", 0, 0, 0.2013], ["Np", "2c", 0, 0.5, 0], ["O", "4g", 0.216, 0.2503, 0], ["O", "8h", 0.2356, 0.6625, 0.1608]]}}, "notes_on_the_results": {"notes": ["DFT reaches this structure both by itself and after a learned potential has taken the relaxation's first steps. No distortion of lower symmetry was looked for, except any that an order of spins or orbitals brings, so the crystal may be unstable against one.", "Another state ties with parallel spins, which are shown by convention.", "The lowest orders that were compared lie within 1 meV per magnetic atom of each other, so in this method the crystal would order only below about 10 K, if at all, unless other pairs of spins couple more strongly.", "Through its 6 O, Bi shares edges with 1 Bi and 2 Np, and corners with 4 Bi (Bi–O–Bi 125°) and 2 Np. Through its 6 O, Np shares edges with 4 Bi, and corners with 4 Bi.", "The crystal lies 65 meV per atom above another structure of this formula, one built by analogy with a form of Bi₂MoO₆, in space group Pca2_1. That structure has a formation energy of −2.111 eV per atom and 15.0 Å³ per atom, and is listed with 36 atoms in its primitive cell. On its own mesh of k-points, that structure's gap is 2.2 eV in r²SCAN+U (a full calculation may find another magnetic order, and a gap that differs by about 1 eV).", "The relaxed crystal is itself among the listed phases, one from OQMD.", "The magnetic order is undecided, since the lowest states are too close to rank with confidence.", "The gap depends on the order: in r²SCAN+U and on the same k-points, another state, with opposed spins and no net moment, has a gap that is 0.10 eV wider.", "Occupations of the f shells' natural orbitals, out of 1 for each spin, with U = 1 eV on Np: Np, majority 1.00, 0.56, 0.29, 0.27, 0.16, 0.14, 0.06 and minority 0.50, 0.22 × 2, 0.14, 0.12, 0.06, 0.00. These 5f orbitals are found without spin–orbit coupling, which would mix them, so the real states are combinations of them.", "The electrons with a U may settle in several states, and this is the lowest that a search found in this cell.", "The band gap is indirect, from Γ to the zone-boundary point k = (0.5, 0, 0.5). Both edges of the gap belong to the majority spin. The least direct gap within one spin lies at Γ. Here k is in the reciprocal axes of the conventional cell."]}, "run_times": {"relaxation_and_ground_state": ["The learned potential PET-OMat, first guess at the structure, which DFT may not use (18 atoms): 8 s on 4 vCPUs (AMD EPYC).", "r²SCAN+U single point, 12 runs: from 12 s (18 atoms, 36 k-points, light settings) to 53 s (36 atoms, 16 k-points, spin-polarised, light settings) on 4 vCPUs, summing to 4.6 min.", "r²SCAN+U single point, 6 runs (spin-polarised): from 26 s (36 atoms, 16 k-points, light settings) to 1.9 min (36 atoms, 60 k-points) on 16 vCPUs (Intel Xeon), summing to 4.8 min.", "r²SCAN+U search for the lowest filling of the orbitals, 3 runs (18 atoms, 8 k-points, spin-polarised, light settings): 21 to 89 s each on 4 vCPUs, summing to 2.2 min.", "r²SCAN+U relaxation, 2 runs (18 atoms, spin-polarised): 60 s (24 k-points, 4 steps) and 1.9 min (36 k-points, 8 steps) on 16 vCPUs (Intel Xeon).", "r²SCAN+U single point with band energies, 2 runs (18 atoms, 120 k-points, spin-polarised): 33 s (bands at 15 k-points) and 40 s (bands at 73 k-points) on 16 vCPUs (Intel Xeon).", "r²SCAN+U single point with band energies (18 atoms, 24 k-points, bands at 15 k-points, spin-polarised): 24 s on 4 vCPUs (AMD EPYC).", "r²SCAN+U+SOC single point with band energies, 2 runs (18 atoms, 24 k-points): 2.2 min (bands at 15 k-points) and 8.3 min (with a search for the band edges over many further k-points) on 16 vCPUs (Intel Xeon).", "Together these used 5.7 vCPU-hours."]}}